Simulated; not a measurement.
{"material": "amorphous Ga₆₃Zn₃₂Mg₅ oxide", "nominal_atomic_percent": {"Ga": 27.21, "Mg": 2.16, "O": 56.8, "Zn": 13.82}, "how_its_cells_were_made": "The learned potential PET-MAD-S 1.6 cooled 6 melts of about 100 atoms (starting temperature 2800 to 3100 K) at 62 to 68 K/ps, with its pressure corrected to DFT's, to 45% of their starting temperature, and then to 300 K in a few ps. VASP, in r²SCAN+rVV10 without spin, then relaxed each glass's atoms and volume at 0 K. Springs kept the hot anions from pairing. So fast a quench leaves more disorder than a real glass has, and the composition may really crystallise or unmix.", "cell": "Number 5 of 6. One cell's values scatter about the glass's.", "atoms_in_the_cell": {"Ga": 26, "Mg": 3, "O": 55, "Zn": 13}, "structure": {"method": "A learned potential's quench, last relaxed in r²SCAN+rVV10 by our DFT code.", "cubic_cell_side_angstrom": 10.557, "positions_angstrom": {"Ga": [[9.91, 4.8, 5.09], [2.36, 1.13, 4.18], [0.83, 5.73, 2.19], [2.98, 3.67, 1.68], [3.51, 6.01, 4.21], [9.93, 3.27, 7.72], [5.92, 3.08, 3.23], [7.74, 2.25, 5.42], [0.46, 6.24, 7.58], [3.76, 9.05, 3.22], [8.78, 3.91, 2.27], [9.79, 10.49, 4.67], [3.83, 5.44, 7.47], [0.81, 7.76, 10.26], [8.15, 8.3, 6.05], [6.93, 7.28, 0.62], [6.4, 0.15, 7.3], [3.27, 0.31, 0.38], [6.58, 6.65, 8.27], [6.58, 5.28, 5.21], [0.73, 0.99, 9.54], [6.36, 10.36, 10.53], [3.34, 10.4, 6.3], [9.41, 8.2, 2.21], [0.51, 2.37, 1.98], [3.87, 6.48, 10.38]], "Mg": [[3.46, 9.07, 8.78], [2.04, 3.46, 6.92], [7.74, 2.3, 10.03]], "O": [[4.75, 3.37, 1.94], [1.1, 3.91, 1.18], [2.0, 5.37, 8.16], [8.89, 9.77, 3.16], [0.93, 10.53, 3.93], [7.5, 8.91, 0.12], [2.81, 10.03, 1.98], [3.93, 3.56, 7.77], [3.89, 10.53, 4.48], [5.58, 9.02, 2.93], [7.16, 0.32, 8.92], [9.46, 2.26, 2.87], [2.22, 9.11, 6.87], [0.27, 6.12, 0.39], [5.48, 3.72, 4.87], [0.26, 3.58, 6.13], [2.77, 1.69, 5.97], [8.14, 4.1, 5.29], [2.59, 5.34, 2.74], [10.34, 8.9, 0.74], [7.07, 4.36, 2.55], [7.72, 6.87, 5.02], [2.88, 7.79, 4.19], [8.86, 3.66, 0.47], [2.17, 10.43, 9.5], [2.1, 2.43, 2.99], [7.0, 9.77, 5.79], [5.31, 6.5, 0.97], [8.0, 7.06, 2.1], [0.35, 1.01, 0.8], [5.32, 6.24, 4.19], [0.37, 7.46, 2.95], [6.16, 5.3, 7.08], [10.03, 0.03, 8.59], [0.16, 7.79, 8.53], [3.1, 2.11, 0.31], [10.06, 4.88, 3.24], [9.81, 5.06, 8.29], [7.05, 1.17, 0.94], [6.07, 3.42, 9.77], [0.15, 6.34, 5.78], [3.33, 4.74, 10.53], [4.67, 9.84, 10.35], [8.33, 2.72, 8.2], [3.13, 5.18, 5.8], [9.91, 8.96, 5.76], [7.68, 8.06, 7.82], [4.65, 6.78, 8.59], [0.9, 2.69, 8.7], [6.3, 1.9, 6.62], [2.65, 7.8, 10.21], [7.39, 6.09, 9.83], [4.65, 10.16, 7.51], [9.18, 1.24, 5.7], [6.87, 1.57, 3.82]], "Zn": [[6.6, 7.44, 3.44], [8.24, 0.84, 2.32], [0.96, 7.85, 4.79], [4.54, 2.67, 6.13], [9.17, 5.28, 10.09], [8.64, 9.39, 9.13], [0.45, 9.44, 7.44], [6.64, 3.58, 7.91], [5.99, 4.54, 0.82], [1.42, 4.39, 9.84], [0.88, 10.0, 1.93], [6.12, 10.36, 4.17], [4.19, 3.05, 9.64]]}}, "density": {"method": "The volume that VASP's r²SCAN+rVV10 gave after the learned potential's quench.", "known_error": "It was 4% from the measured density (root mean square) in 45 oxide glasses and dense films.", "g_per_cm3": 5.1}, "thermal_conductivity": {"method": "Calculated by the harmonic theory of Allen and Feldman, in r²SCAN+rVV10 without spin, by our plane-wave PAW DFT code. That relaxed the cell's atoms again at its volume, to 0.003 eV/Å, and found its force constants by perturbation theory, at 500 eV and Γ. They were interpolated to 4×4×4 wavevectors, with the long-ranged forces of the Born charges. A mode's diffusivity sums its couplings to the others by the heat flux, and we gave that sum's delta function a Gaussian's standard deviation of 1.1 meV, which is four spacings of the lower half of the modes. The modes have Bose–Einstein statistics, and the structure is frozen at every temperature. Anharmonicity, the long free paths of sound waves, any electrons' heat and a film's interfaces are left out.", "known_error": "It usually reads low, and it failed its check on films. For about 55 bulk oxide glasses at room temperature, it gave a median 0.8 of the measured value, and 0.65 to 1.1 for eight in ten. About a quarter of those were measured as diffusivities, which we multiplied by our own heat capacities. For 19 oxide and nitride films the median was 0.8 too, but that range was 0.5 to 1.6, and it predicted the changes between one laboratory's films no better than assuming none. In–Zn and In–Ga–Zn oxides read 0.45 to 0.75, and no oxide of Hf or Zr could be checked. Other temperatures are nearly unchecked, and the cold values can be much lower still, as Si₃N₄'s was at 100 K.", "at_300_k_w_per_m_k": 0.816, "along_x_y_and_z_at_300_k_w_per_m_k": [0.831, 0.784, 0.832], "by_temperature_w_per_m_k": {"100 K": 0.478, "150 K": 0.619, "200 K": 0.71, "250 K": 0.772, "300 K": 0.816, "400 K": 0.869, "500 K": 0.899, "600 K": 0.917}}, "dielectric_response": {"method": "Perturbation theory in r²SCAN+rVV10 by our DFT code, on a shifted 2×2×2 mesh, with the ions' part from the harmonic modes at Γ. One soft mode can dominate that part in a cell.", "known_error": "These weren't themselves checked against measurements. In 356 oxide cells both constants were a median 2% above those of a method in VASP, whose static constant erred by about 25% against measured oxides. That one was 1.6 to 1.8 times too high for five of nine films with much La or Zr, and only 0.4 to 0.6 of the four highest measured constants, those of Nb₂O₅, SrTa₂O₆, LaLuO₃ and a bismuth borate.", "electronic_dielectric_constant": 3.61, "static_dielectric_constant": 11.9, "mean_born_charges_e": {"Ga": 2.83, "Mg": 2.12, "O": -1.95, "Zn": 2.12}}, "run_times": ["r²SCAN+rVV10 relaxation, perturbation theory with a field and Allen–Feldman sums in our DFT code (97 atoms): 504 s on 16 vCPUs (AMD EPYC)."]}